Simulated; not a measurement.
{"formula": "KI4", "space_group": "P1", "property": "one free layer's structure and bands, and the energy to peel it off the crystal", "method": {"name": "r²SCAN+rVV10", "program": "dft", "known_error": "In our tests its exfoliation energies lay within the wide scatter of measurements for three crystals and 35% under the one measurement for a fourth, and of gapless layers only graphene has been compared, whose work function it put 0.3 eV too low."}, "notes": ["The layer is polar, so its work functions are for its lower face and then its upper one, by the heights in its structure.", "The layer's values leave out spin–orbit coupling.", "The shortest contact between the crystal's layers is I–I.", "The layer was relaxed with about 14 Å of vacuum between its images, keeping its symmetry, and wasn't tested for distortions or unstable vibrations. Its cell is converged to about 0.3% by its stress, with any steps made between relaxations in fixed cells.", "The space group and the ground state are the bulk crystal's, as are the sizes of the errors in the later notes, though their warnings about the method hold for the layer too."], "caution": "The crystal's structure or ground state is in some doubt; see the notes after the results.", "values": {"exfoliation_energy_meV_per_Å2": 10.2, "exfoliation_energy_meV_per_atom": 56, "layer_band_gap_eV": 0.0, "layer_states_at_fermi_level_per_eV_per_atom": 0.15, "layer_work_function_eV": [6.13, 5.92], "layer_step_in_vacuum_level_eV": 0.22, "layer_magnetic_order": "none", "layer_thickness_between_outermost_nuclei_Å": 4.76, "layer_strain_when_freed_percent": {"least": -0.3, "greatest": 2.2}, "layer_spacing_in_the_crystal_Å": 8.14, "shortest_contact_between_layers_Å": 4.22}, "structure": {"free_layer": {"layer_group_in_its_standard_setting": "p112", "cell": {"a": 5.173, "b": 6.037, "gamma": 115.74}, "columns": ["element", "x", "y", "height_Å"], "atoms": [["K", 0.5, 0.5, 0.009], ["I", 0.0, 0.5, -2.378], ["I", 0.5, 0.0, -1.988], ["I", 0.0, 0.0, 2.019], ["I", 0.0, 0.5, 2.378]], "relaxed_in": "r²SCAN+rVV10"}, "bulk_crystal": {"cell": {"a": 5.065, "b": 6.003, "c": 8.571, "alpha": 76.58, "beta": 73.16, "gamma": 65.24}, "sites": [["K", "1a", 0, 0, 0], ["I", "1a", 0.3958, 0.9229, 0.2938], ["I", "1a", 0.6081, 0.5602, 0.7552], ["I", "1a", 0.6091, 0.0775, 0.7024], ["I", "1a", 0.9263, 0.4387, 0.249]], "relaxed_in": "r²SCAN+rVV10", "starting_structure": "a calculated one from the Alexandria database"}}, "ground_state": {"method": "r²SCAN+rVV10", "program": "dft", "energy_above_hull_meV_per_atom": 64, "magnetic_order": "none"}, "notes_on_the_results": {"notes": ["The remaining notes are on the crystal's structure and ground state.", "The crystal's structure is within 0.1 Å of space group C2.", "Another structure of this formula, one built by analogy with a form of CsI₄, in space group P2_1/c, lies 55 meV per atom below the crystal.", "In our runs, under 1% of the halogen-rich crystals that began from a measured structure were metals without moments. So the real crystal may distort, split its valences or take moments, and have a gap, though HSE06 seldom opened one in such a metal's own structure."]}, "run_times": {"this_property": ["r²SCAN+rVV10 single point, 6 runs (5 atoms): from 20 s to 55 s (both of those: 968 k-points) on 16 vCPUs, summing to 3.5 min.", "r²SCAN+rVV10 single point (5 atoms, 99 k-points, cell with vacuum): 24 s on 4 vCPUs (AMD EPYC).", "r²SCAN+rVV10 relaxation in a fixed cell, 6 runs (5 atoms, 121 k-points, cell with vacuum): from 11 s (3 steps) to 39 s (8 steps) on 16 vCPUs, summing to 2.3 min.", "r²SCAN+rVV10 single point with band energies (5 atoms, 99 k-points, bands at 170 k-points, cell with vacuum): 40 s on 16 vCPUs (Intel Xeon).", "Together these used 1.8 vCPU-hours."]}}